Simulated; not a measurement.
{"series": "Core levels after adsorption of SiCl2 on hydroxylated amorphous oxides", "what_changes": "the oxide", "about": "These values are gathered from the members' own records, and the series may have further members that aren't given here. A pair of members is compared in the methods that have both. The methods disagree on it if two put it in opposite orders, each by more than any stated margin, and it's otherwise too close to tell if one is within that margin. Signs are counted likewise. A percentage is null where the mean size is within the margin. Agreement between methods doesn't show that they're right.", "quantities": [{"quantity": "Si 2p3/2 binding energy from the clean face's vacuum level, in eV", "methods_and_checks": ["Plane-wave PAW DFT in VASP 6.6.1, as the difference of total energies with and without a core hole, corrected on a surface for the hole's periodic images. Each functional takes the same structure, which r²SCAN+rVV10 in our DFT code relaxed, mostly from a learned potential's proposal. Each element's binding energies are tied to one measured line, so the functionals' agreement on their size shows little, and it's their changes between members that test them. The runs have a frozen core, and on our test molecules r²SCAN's 2p shifts of Al, Si, P and S were on average 6 to 7% larger than all-electron PySCF's, by up to 0.6 eV, and some metals' were off by as large a share or more. A small shift whose initial- and final-state parts nearly cancel can be off by a larger one. A member with unlike atoms of an element gives the sort that its note names. Unless the quantity names an element, that atom can be of another element from one member to the next, as the one that binds comes first. Outside metals each face has its own zero, its vacuum level, so a change of binding energy between faces includes that of their potentials, and spectra wouldn't show it as it stands. Members can differ in their site and coverage, and their own records have the known errors."], "members": [{"member": "amorphous Al₂O₃ with 7.2 OH per nm²", "note": "2p3/2 of Si in SiCl2, bonded to 2 Cl, and to O of the surface; its sort is unchecked against measurements", "r²SCAN": 106.62, "HSE06": 106.74, "PBEsol": 106.59}, {"member": "amorphous SiO₂ with 4.1 OH per nm²", "note": "2p3/2 of Si in SiCl2, bonded to 2 Cl, and to O of the surface; its sort is unchecked against measurements", "r²SCAN": 107.84, "HSE06": 108.0, "PBEsol": 107.83}, {"member": "amorphous HfO₂ with 6.7 OH per nm²", "note": "2p3/2 of Si in SiCl2, bonded to 2 Cl, and to O of the surface; its sort is unchecked against measurements", "r²SCAN": 105.3, "HSE06": 105.4, "PBEsol": 105.3}], "agreement": {"margin": 0.1, "all methods": {"on_each_member's_sign": {"agree": 3, "disagree": 0}, "on_each_pair's_order": {"agree": 3, "disagree": 0}}, "HSE06 against r²SCAN": {"on_each_member's_sign": {"agree": 3, "disagree": 0}, "on_each_pair's_order": {"agree": 3, "disagree": 0}, "mean_difference": 0.127, "mean_absolute_difference_as_percent_of_the_mean_size": 0.1, "mean_absolute_difference_in_changes_between_members_as_percent_of_their_mean_size": 2.4}, "PBEsol against r²SCAN": {"on_each_member's_sign": {"agree": 3, "disagree": 0}, "on_each_pair's_order": {"agree": 3, "disagree": 0}, "mean_difference": -0.0133, "mean_absolute_difference_as_percent_of_the_mean_size": 0.0, "mean_absolute_difference_in_changes_between_members_as_percent_of_their_mean_size": 1.2}}}, {"quantity": "shift from free SiCl2's Si bonded to 2 Cl, in eV", "methods_and_checks": ["Plane-wave PAW DFT in VASP 6.6.1, as the difference of total energies with and without a core hole, corrected on a surface for the hole's periodic images. Each functional takes the same structure, which r²SCAN+rVV10 in our DFT code relaxed, mostly from a learned potential's proposal. Each element's binding energies are tied to one measured line, so the functionals' agreement on their size shows little, and it's their changes between members that test them. The runs have a frozen core, and on our test molecules r²SCAN's 2p shifts of Al, Si, P and S were on average 6 to 7% larger than all-electron PySCF's, by up to 0.6 eV, and some metals' were off by as large a share or more. A small shift whose initial- and final-state parts nearly cancel can be off by a larger one. A member with unlike atoms of an element gives the sort that its note names. Unless the quantity names an element, that atom can be of another element from one member to the next, as the one that binds comes first. Outside metals each face has its own zero, its vacuum level, so a change of binding energy between faces includes that of their potentials, and spectra wouldn't show it as it stands. Members can differ in their site and coverage, and their own records have the known errors."], "members": [{"member": "amorphous Al₂O₃ with 7.2 OH per nm²", "note": "2p3/2 of Si in SiCl2, bonded to 2 Cl, and to O of the surface; counted from free SiCl2's Si bonded to 2 Cl; its sort is unchecked against measurements", "r²SCAN": -2.61, "HSE06": -2.69, "PBEsol": -2.64}, {"member": "amorphous SiO₂ with 4.1 OH per nm²", "note": "2p3/2 of Si in SiCl2, bonded to 2 Cl, and to O of the surface; counted from free SiCl2's Si bonded to 2 Cl; its sort is unchecked against measurements", "r²SCAN": -1.38, "HSE06": -1.42, "PBEsol": -1.4}, {"member": "amorphous HfO₂ with 6.7 OH per nm²", "note": "2p3/2 of Si in SiCl2, bonded to 2 Cl, and to O of the surface; counted from free SiCl2's Si bonded to 2 Cl; its sort is unchecked against measurements", "r²SCAN": -3.93, "HSE06": -4.02, "PBEsol": -3.93}], "agreement": {"margin": 0.1, "all methods": {"on_each_member's_sign": {"agree": 3, "disagree": 0}, "on_each_pair's_order": {"agree": 3, "disagree": 0}}, "HSE06 against r²SCAN": {"on_each_member's_sign": {"agree": 3, "disagree": 0}, "on_each_pair's_order": {"agree": 3, "disagree": 0}, "mean_difference": -0.07, "mean_absolute_difference_as_percent_of_the_mean_size": 2.7, "mean_absolute_difference_in_changes_between_members_as_percent_of_their_mean_size": 2.0}, "PBEsol against r²SCAN": {"on_each_member's_sign": {"agree": 3, "disagree": 0}, "on_each_pair's_order": {"agree": 3, "disagree": 0}, "mean_difference": -0.0167, "mean_absolute_difference_as_percent_of_the_mean_size": 0.6, "mean_absolute_difference_in_changes_between_members_as_percent_of_their_mean_size": 1.2}}}, {"quantity": "Cl 2p3/2 binding energy from the clean face's vacuum level, in eV", "methods_and_checks": ["Plane-wave PAW DFT in VASP 6.6.1, as the difference of total energies with and without a core hole, corrected on a surface for the hole's periodic images. Each functional takes the same structure, which r²SCAN+rVV10 in our DFT code relaxed, mostly from a learned potential's proposal. Each element's binding energies are tied to one measured line, so the functionals' agreement on their size shows little, and it's their changes between members that test them. The runs have a frozen core, and on our test molecules r²SCAN's 2p shifts of Al, Si, P and S were on average 6 to 7% larger than all-electron PySCF's, by up to 0.6 eV, and some metals' were off by as large a share or more. A small shift whose initial- and final-state parts nearly cancel can be off by a larger one. A member with unlike atoms of an element gives the sort that its note names. Unless the quantity names an element, that atom can be of another element from one member to the next, as the one that binds comes first. Outside metals each face has its own zero, its vacuum level, so a change of binding energy between faces includes that of their potentials, and spectra wouldn't show it as it stands. Members can differ in their site and coverage, and their own records have the known errors."], "members": [{"member": "amorphous Al₂O₃ with 7.2 OH per nm²", "note": "2p3/2 of Cl in SiCl2, bonded to Si; its sort is unchecked against measurements", "r²SCAN": 203.87, "HSE06": 203.84, "PBEsol": 203.87}, {"member": "amorphous SiO₂ with 4.1 OH per nm²", "note": "2p3/2 of Cl in SiCl2, bonded to Si; its sort is unchecked against measurements", "r²SCAN": 204.82, "HSE06": 204.8, "PBEsol": 204.84}, {"member": "amorphous HfO₂ with 6.7 OH per nm²", "note": "2p3/2 of Cl in SiCl2, bonded to Si; its sort is unchecked against measurements", "r²SCAN": 202.93, "HSE06": 202.9, "PBEsol": 202.94}], "agreement": {"margin": 0.1, "all methods": {"on_each_member's_sign": {"agree": 3, "disagree": 0}, "on_each_pair's_order": {"agree": 3, "disagree": 0}}, "HSE06 against r²SCAN": {"on_each_member's_sign": {"agree": 3, "disagree": 0}, "on_each_pair's_order": {"agree": 3, "disagree": 0}, "mean_difference": -0.0267, "mean_absolute_difference_as_percent_of_the_mean_size": 0.0, "mean_absolute_difference_in_changes_between_members_as_percent_of_their_mean_size": 0.5}, "PBEsol against r²SCAN": {"on_each_member's_sign": {"agree": 3, "disagree": 0}, "on_each_pair's_order": {"agree": 3, "disagree": 0}, "mean_difference": 0.01, "mean_absolute_difference_as_percent_of_the_mean_size": 0.0, "mean_absolute_difference_in_changes_between_members_as_percent_of_their_mean_size": 1.1}}}, {"quantity": "shift from free SiCl2's Cl bonded to Si, in eV", "methods_and_checks": ["Plane-wave PAW DFT in VASP 6.6.1, as the difference of total energies with and without a core hole, corrected on a surface for the hole's periodic images. Each functional takes the same structure, which r²SCAN+rVV10 in our DFT code relaxed, mostly from a learned potential's proposal. Each element's binding energies are tied to one measured line, so the functionals' agreement on their size shows little, and it's their changes between members that test them. The runs have a frozen core, and on our test molecules r²SCAN's 2p shifts of Al, Si, P and S were on average 6 to 7% larger than all-electron PySCF's, by up to 0.6 eV, and some metals' were off by as large a share or more. A small shift whose initial- and final-state parts nearly cancel can be off by a larger one. A member with unlike atoms of an element gives the sort that its note names. Unless the quantity names an element, that atom can be of another element from one member to the next, as the one that binds comes first. Outside metals each face has its own zero, its vacuum level, so a change of binding energy between faces includes that of their potentials, and spectra wouldn't show it as it stands. Members can differ in their site and coverage, and their own records have the known errors."], "members": [{"member": "amorphous Al₂O₃ with 7.2 OH per nm²", "note": "2p3/2 of Cl in SiCl2, bonded to Si; counted from free SiCl2's Cl bonded to Si; its sort is unchecked against measurements", "r²SCAN": -2.26, "HSE06": -2.26, "PBEsol": -2.28}, {"member": "amorphous SiO₂ with 4.1 OH per nm²", "note": "2p3/2 of Cl in SiCl2, bonded to Si; counted from free SiCl2's Cl bonded to Si; its sort is unchecked against measurements", "r²SCAN": -1.31, "HSE06": -1.3, "PBEsol": -1.31}, {"member": "amorphous HfO₂ with 6.7 OH per nm²", "note": "2p3/2 of Cl in SiCl2, bonded to Si; counted from free SiCl2's Cl bonded to Si; its sort is unchecked against measurements", "r²SCAN": -3.21, "HSE06": -3.2, "PBEsol": -3.21}], "agreement": {"margin": 0.1, "all methods": {"on_each_member's_sign": {"agree": 3, "disagree": 0}, "on_each_pair's_order": {"agree": 3, "disagree": 0}}, "HSE06 against r²SCAN": {"on_each_member's_sign": {"agree": 3, "disagree": 0}, "on_each_pair's_order": {"agree": 3, "disagree": 0}, "mean_difference": 0.00667, "mean_absolute_difference_as_percent_of_the_mean_size": 0.3, "mean_absolute_difference_in_changes_between_members_as_percent_of_their_mean_size": 0.5}, "PBEsol against r²SCAN": {"on_each_member's_sign": {"agree": 3, "disagree": 0}, "on_each_pair's_order": {"agree": 3, "disagree": 0}, "mean_difference": -0.00667, "mean_absolute_difference_as_percent_of_the_mean_size": 0.3, "mean_absolute_difference_in_changes_between_members_as_percent_of_their_mean_size": 1.1}}}, {"quantity": "shift from the substrate's own line, of a surface atom that the species has changed, in eV", "methods_and_checks": ["Plane-wave PAW DFT in VASP 6.6.1, as the difference of total energies with and without a core hole, corrected on a surface for the hole's periodic images. Each functional takes the same structure, which r²SCAN+rVV10 in our DFT code relaxed, mostly from a learned potential's proposal. Each element's binding energies are tied to one measured line, so the functionals' agreement on their size shows little, and it's their changes between members that test them. The runs have a frozen core, and on our test molecules r²SCAN's 2p shifts of Al, Si, P and S were on average 6 to 7% larger than all-electron PySCF's, by up to 0.6 eV, and some metals' were off by as large a share or more. A small shift whose initial- and final-state parts nearly cancel can be off by a larger one. A member with unlike atoms of an element gives the sort that its note names. Unless the quantity names an element, that atom can be of another element from one member to the next, as the one that binds comes first. Outside metals each face has its own zero, its vacuum level, so a change of binding energy between faces includes that of their potentials, and spectra wouldn't show it as it stands. Members can differ in their site and coverage, and their own records have the known errors."], "members": [{"member": "amorphous Al₂O₃ with 7.2 OH per nm²", "note": "1s of surface O bonded to H and Al, and to Si of the species; its sort is unchecked against measurements", "r²SCAN": 2.28, "HSE06": 2.27, "PBEsol": 2.19}, {"member": "amorphous SiO₂ with 4.1 OH per nm²", "note": "1s of surface O bonded to H and Si, and to Si of the species; its sort is unchecked against measurements", "r²SCAN": 0.93, "HSE06": 0.94, "PBEsol": 0.92}, {"member": "amorphous HfO₂ with 6.7 OH per nm²", "note": "1s of surface O bonded to Hf, and to Si of the species; its sort is unchecked against measurements", "r²SCAN": 0.55, "HSE06": 0.5, "PBEsol": 0.5}], "agreement": {"margin": 0.1, "all methods": {"on_each_member's_sign": {"agree": 3, "disagree": 0}, "on_each_pair's_order": {"agree": 3, "disagree": 0}}, "HSE06 against r²SCAN": {"on_each_member's_sign": {"agree": 3, "disagree": 0}, "on_each_pair's_order": {"agree": 3, "disagree": 0}, "mean_difference": -0.0167, "mean_absolute_difference_as_percent_of_the_mean_size": 1.9, "mean_absolute_difference_in_changes_between_members_as_percent_of_their_mean_size": 3.5}, "PBEsol against r²SCAN": {"on_each_member's_sign": {"agree": 3, "disagree": 0}, "on_each_pair's_order": {"agree": 3, "disagree": 0}, "mean_difference": -0.05, "mean_absolute_difference_as_percent_of_the_mean_size": 4.0, "mean_absolute_difference_in_changes_between_members_as_percent_of_their_mean_size": 4.6}}}]}